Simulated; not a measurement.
{"formula": "Cu2In2O5", "space_group": "Pna2_1", "property": "vacancy", "of": {"defect": "Cu vacancy", "site": ["Cu", "4a", 0.0095, 0.1627, 0], "charge": 0}, "method": {"name": "r²SCAN supercell, relaxed in a fixed cell", "program": "dft", "known_error": "In 25 pure metals the vacancy's energy was 0.3 eV from the measured one on average and up to 1.1 eV off, and five vacancies other than O's in compounds with a gap were 0.2 to 1.1 eV too low; no alloy or metallic compound was checked, and of magnetic compounds only two oxides, whose O vacancies were 0.3 and 0.9 eV too high."}, "notes": ["It is in an antiferromagnetic supercell of 108 atoms that repeats every 9.9 Å.", "In the compound the chemical potential of Cu is at most its element's, and wherever it is lower, the vacancy costs less by as much.", "Only the neutral defect was calculated, though in a crystal with a gap a charged one may cost less.", "An element's sites are numbered in the order in which the structure lists them.", "The remaining notes are on the crystal's structure and ground state.", "r²SCAN can choose the wrong magnetic order, or give one to a crystal that really has none."], "caution": "Some of these results are doubtful; see the notes after them.", "values": {"formation_energy_with_its_atom_put_in_its_element_eV": 2.4, "the_same_with_no_atom_moved_eV": 3.8, "element_as": "fcc Cu (space group Fm-3m)", "change_of_net_moment_muB": 3.0}, "structure": {"cell": {"a": 10.577, "b": 3.296, "c": 12.3}, "sites": [["Cu", "4a", 0.0095, 0.1627, 0], ["Cu", "4a", 0.24, 0.3471, 0.1062], ["In", "4a", 0.0384, 0.291, 0.7181], ["In", "4a", 0.2116, 0.2888, 0.3885], ["O", "4a", 0.071, 0.2112, 0.1503], ["O", "4a", 0.0775, 0.7758, 0.3594], ["O", "4a", 0.1244, 0.1897, 0.5528], ["O", "4a", 0.1724, 0.7915, 0.7467], ["O", "4a", 0.1787, 0.2955, 0.9557]], "relaxed_in": "r²SCAN", "starting_structure": "a measured one from the Crystallography Open Database"}, "ground_state": {"method": "r²SCAN", "program": "dft", "energy_above_hull_meV_per_atom": 25, "magnetic_order": "antiferromagnetic"}, "notes_on_the_results": {"notes": ["Of the sites that DFT relaxed, the cheapest is Cu1.", "Relaxing moves the nearest atoms: 4 O by 0.01 to 0.35 Å outwards. The distances that shorten by 0.4 Å or more, to under 3.6 Å, are 1 Cu–O from 2.68 to 2.24 Å and 1 In–O from 3.30 to 2.82 Å.", "The crystal's gap in r²SCAN is 1.06 eV, and the vacancy leaves 4.0 empty states in it, about 0.4 eV above the valence band.", "Many real oxides, nitrides and halides trap a hole on one or two anions beside a cation's vacancy, and a functional without exact exchange tends to spread it. So such a vacancy's empty levels may lie much deeper in the gap, and nothing here shows that it is a shallow acceptor.", "A learned potential (PET-OMat) gave DFT its first guesses, and found no other low minimum by pushing the atoms around this vacancy. From the undistorted crystal, DFT reached the same energy. Eight further starting structures for DFT had a new bond between two of the vacancy's anions. Those gave no clearly lower form. Also relaxed: Cu2 from its first guess, 0.01 eV higher (its largest move is O's 0.37 Å and its shortest new contact is Cu–O at 2.22 Å); Cu2 from the undistorted crystal, 0.11 eV higher (its largest move is O's 0.37 Å and its shortest new contact is Cu–O at 2.08 Å); Cu2 from a starting structure with bonded anions, 2.11 eV higher (its largest move is O's 0.96 Å and its shortest new contact is O–O at 1.56 Å); Cu1 from a starting structure with bonded anions, 2.11 eV higher; Cu2 from a starting structure with bonded anions, 2.30 eV higher; Cu1 from a starting structure with bonded anions, 2.30 eV higher; Cu1 from a starting structure with bonded anions, 2.46 eV higher; Cu2 from a starting structure with bonded anions, 2.49 eV higher; Cu2 from a starting structure with bonded anions, 2.65 eV higher; Cu1 from a starting structure with bonded anions, 2.72 eV higher.", "The remaining notes are on the crystal's structure and ground state.", "Without a U, the gap in r²SCAN of a compound with moments on an open d shell can be several times too narrow."]}, "run_times": {"this_property": ["The learned potential PET-OMat, relaxations of a supercell with a vacancy (107 atoms, 2 defect positions): 53 s on 16 vCPUs (Intel Xeon).", "r²SCAN relaxation in a fixed cell, 13 runs (4 k-points, spin-polarised): from 71 s (108 atoms, 5 steps) to 3.8 min (107 atoms, 13 steps) on 16 vCPUs (AMD EPYC), summing to 30 min.", "r²SCAN single point, 7 runs (spin-polarised): from 58 s (36 atoms, 81 k-points) to 6.7 min (107 atoms, 3×3×3 k-mesh) on 16 vCPUs (AMD EPYC), summing to 22 min.", "r²SCAN single point (36 atoms, 12 k-points, spin-polarised): 52 s on 4 vCPUs (AMD EPYC).", "Together these used 14 vCPU-hours.", "Its runs, timed or not, include those on the perfect crystal, but not any shared ones behind its element's energy."]}}